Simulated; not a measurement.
{"formula": "Sr3Ca4Bi4", "space_group": "Immm", "property": "Bader charges", "method": {"name": "r²SCAN+rVV10, with Bader's analysis of the density", "program": "our DFT code", "known_error": "In our tests on over 100 crystals, our DFT code's and VASP's mean charges of an element differed by 0.01 e in the median, and by about 0.3 e at most, in perchlorates, where our DFT code's match a calculation with all the electrons."}, "notes": ["Sites are numbered by element in the order of the structure's list, and are given only where an element's atoms differ by 0.05 e or more.", "A Bader charge is not an oxidation state: in a salt it's usually smaller, and in an alloy it also counts how the atoms share the space.", "Our own script averages the atoms' charges, and gives any maximum of the density on a bond between two like atoms of a non-metal or metalloid to those atoms.", "Electrons between the atoms, as in an electride, count as an atom's unless the density has a maximum there.", "The values leave out spin–orbit coupling."], "caution": "The crystal's structure or ground state is in some doubt; see the notes after the results.", "structure": {"cell": {"a": 4.698, "b": 9.695, "c": 17.208}, "sites": [["Sr", "2a", 0, 0, 0], ["Sr", "4j", 0.5, 0, 0.3955], ["Ca", "8l", 0, 0.3023, 0.3254], ["Bi", "4h", 0, 0.2218, 0.5], ["Bi", "4i", 0, 0, 0.2354]], "relaxed_in": "r²SCAN+rVV10", "starting_structure": "a calculated one from the Alexandria database"}, "values": {"mean_charges_e": {"Sr": 1.33, "Ca": 1.27, "Bi": -2.26}, "charges_of_unlike_sites_e": {"Sr1": 1.41, "Sr2": 1.29, "Bi1": -2.06, "Bi2": -2.47}, "mean_basin_volumes_Å3": {"Sr": 24.1, "Ca": 17.4, "Bi": 62.5}}, "ground_state": {"method": "r²SCAN+rVV10", "program": "our DFT code", "energy_above_hull_meV_per_atom": 102, "magnetic_order": "ferromagnetic", "kind_of_order_is_decided_in_this_method": false}, "notes_on_the_results": {"notes": ["The remaining notes are on the crystal's structure and ground state.", "DFT often gives a metal weak moments that the real one lacks, so this one's may not be real."]}, "run_times": {"this_property": ["Our DFT code, r²SCAN+rVV10 single point with Bader charges (11 atoms, 225 k-points, spin-polarised): 36 s on 16 vCPUs (AMD EPYC)."]}}